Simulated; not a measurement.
{"formula": "BaPaO3", "space_group": "Pm-3m", "property": "phonon spectrum", "method": {"name": "harmonic phonons by finite displacements in r²SCAN", "program": "Our DFT code for the forces and phonopy 4.13 for the interpolation, with our own scripts for the force constants and sums", "known_error": "In our tests of r²SCAN, 11 of 136 crystals with a measured structure had an imaginary mode, and in 7 crystals whose lowest mode was at 20i to 73i cm⁻¹, VASP's lay within 9 cm⁻¹ of it."}, "notes": ["The force constants are from frozen waves at 5 distinct wavevectors, on a superlattice that is at least 12 Å across.", "The zone's boundary is listed only where a wave doubles the cell.", "The dispersion's lines are in the reciprocal axes of the conventional cell, and run from Γ up to the wave that doubles the primitive cell. A point with * is interpolated, which is least sure for the lowest branches, and can make a real mode imaginary. Without the LO–TO splitting, its longitudinal modes may be too low at ζ = 0, and any interpolated point is less sure.", "A negative frequency is an imaginary one.", "The vibrations are calculated without spin–orbit coupling, which can shift them with such heavy atoms.", "The remaining notes are on the crystal's structure and ground state.", "A real form can lie above another if it is made at high pressure or temperature. DFT can also misrank two forms, as r²SCAN puts rutile above anatase, and hcp Co above bcc.", "Few compounds of Pa have been made, so a missing competing phase is likelier than usual.", "A partly filled 5f shell has several states in r²SCAN, and a calculation can end in one that is up to 0.1 eV per atom above the lowest, with another gap and another ranking of the magnetic orders.", "r²SCAN puts the filled 5f levels of protactinium too high and the empty ones too low, so the real gap may be much wider than r²SCAN's, as it was by 1.5 to 2 eV in our tests of three dioxides.", "The ground state's two gaps alone don't show whether spin–orbit coupling has inverted the bands.", "With spin–orbit coupling a gap in r²SCAN is usually too narrow, unless the bands are inverted, so it needn't be nearer the real one than the gap without.", "r²SCAN can choose the wrong magnetic order, or give one to a crystal that really has none."], "caution": "Some of these results are doubtful; see the notes after them.", "values": {"has_imaginary_modes": true, "most_imaginary_frequency_cm-1": -164, "most_imaginary_at": "R", "highest_frequency_cm-1": 735, "optical_frequencies_at_gamma_cm-1": [-71, -71, -71, 114, 114, 114, 145, 145, 145, 469, 469, 469], "frequencies_at_zone_boundary_cm-1": {"R": [-164, -164, -164, 16, 16, 16, 178, 178, 178, 272, 272, 272, 449, 449, 735], "M": [-159, -55, -55, 42, 83, 125, 125, 146, 146, 215, 215, 290, 455, 468, 702], "X": [-31, -31, 50, 50, 98, 127, 127, 128, 140, 151, 151, 236, 468, 468, 627]}, "dispersion_cm-1": {"(ζ, 0, 0)": {"ζ = 0": [-71, -71, -71, 0, 0, 0, 114, 114, 114, 145, 145, 145, 469, 469, 469], "ζ = 1/8*": [-65, -65, -37, 27, 27, 48, 117, 117, 118, 145, 145, 159, 470, 470, 496], "ζ = 1/4*": [-52, -52, 45, 45, 67, 91, 123, 123, 128, 146, 146, 193, 471, 471, 555], "ζ = 3/8*": [-38, -38, 50, 50, 90, 119, 126, 126, 136, 149, 149, 224, 470, 470, 607], "ζ = 1/2": [-31, -31, 50, 50, 98, 127, 127, 128, 140, 151, 151, 236, 468, 468, 627]}, "(ζ, ζ, 0)": {"ζ = 0": [-71, -71, -71, 0, 0, 0, 114, 114, 114, 145, 145, 145, 469, 469, 469], "ζ = 1/8*": [-76, -60, 38, 39, 41, 65, 104, 120, 133, 145, 154, 172, 467, 471, 524], "ζ = 1/4*": [-101, -28, 22, 57, 67, 100, 108, 133, 145, 168, 180, 235, 462, 472, 623], "ζ = 3/8*": [-141, -47, -24, 34, 80, 118, 123, 143, 146, 201, 205, 278, 457, 470, 685], "ζ = 1/2": [-159, -55, -55, 42, 83, 125, 125, 146, 146, 215, 215, 290, 455, 468, 702]}, "(ζ, ζ, ζ)": {"ζ = 0": [-71, -71, -71, 0, 0, 0, 114, 114, 114, 145, 145, 145, 469, 469, 469], "ζ = 1/8*": [-71, -71, 40, 40, 55, 83, 88, 129, 129, 163, 163, 180, 467, 467, 550], "ζ = 1/4": [-96, -96, -77, 27, 27, 59, 136, 144, 144, 219, 219, 248, 461, 461, 674], "ζ = 3/8*": [-144, -144, -144, -1, -1, 34, 165, 167, 167, 259, 259, 274, 453, 453, 729], "ζ = 1/2": [-164, -164, -164, 16, 16, 16, 178, 178, 178, 272, 272, 272, 449, 449, 735]}}, "density_of_states": {"bin_width_cm-1": 40, "percent_of_modes": [7, 12, 8, 13, 9, 6, 6, 1, 0, 0, 0, 13, 0, 0, 0, 1, 2, 2, 1], "percent_imaginary": 18.0}, "mean_frequency_cm-1": null, "zero_point_energy_meV_per_atom": null, "vibrational_entropy_J_per_K_mol_atoms": null, "isochoric_heat_capacity_J_per_K_mol_atoms": null}, "structure": {"cell": {"a": 4.49}, "sites": [["Ba", "1a", 0, 0, 0], ["Pa", "1b", 0.5, 0.5, 0.5], ["O", "3c", 0, 0.5, 0.5]], "relaxed_in": "r²SCAN", "starting_structure": "a calculated one from the Materials Project"}, "ground_state": {"method": "r²SCAN", "program": "our DFT code", "energy_above_hull_meV_per_atom": 57, "magnetic_order": "antiferromagnetic"}, "notes_on_the_results": {"notes": ["With so small a gap the electrons are smeared by 0.15 eV, as a metal's are, which can put some of them across it.", "The band gap in r²SCAN is too small for Born charges, so the LO–TO splitting is left out near Γ, and the top of each band of modes may be too low. So may the highest frequency, and any gap between the bands may be too wide or not be real.", "There are imaginary modes at 5 of the 5 wavevectors that were calculated. The lowest calculated mode is 164i cm⁻¹ at R. It has 100% of its kinetic energy on O. O moves furthest. So the crystal would distort at 0 K, unless zero-point motion prevents it. Heat can make such a structure stable, which harmonic phonons can't show.", "The sums over the modes don't count as values, since they need every mode to be real. With every imaginary mode, which is 18.0% of all, taken as a real one of the same size, the sums over the zone give a mean frequency of 203 cm⁻¹, a zero-point energy of 37.8 meV per atom, and at 298 K an entropy of 37.3 and a heat capacity of 22.2 J/(K·mol of atoms). The lowest gap in the spectrum runs from 290 to 449 cm⁻¹.", "The forces are those of its calculated antiferromagnetic order at 0 K.", "The remaining notes are on the crystal's structure and ground state.", "The crystal lies 57 meV per atom above another structure of this formula, one built by analogy with a form of BaUO₃, in space group Pnma.", "The ground state's moments on protactinium are the spins alone, without the orbital moments that spin–orbit coupling brings. The real moments on protactinium, and their order, may be quite different, or they may vanish."]}, "run_times": {"this_property": ["Our DFT code, r²SCAN single point (10 atoms, 8×8×8 k-mesh, spin-polarised): 33 s on 4 vCPUs (AMD EPYC).", "Our DFT code, r²SCAN single point, 11 runs (spin-polarised): from 70 s (10 atoms, 8×8×8 k-mesh) to 4.3 min (20 atoms, 256 k-points) on 16 vCPUs (AMD EPYC), summing to 27 min.", "phonopy, phonon spectrum and thermal properties from given force constants (5 atoms): 2 s on 4 vCPUs (Intel Xeon).", "phonopy, phonon density of states from given force constants (5 atoms): 2 s on 4 vCPUs (AMD EPYC).", "phonopy, phonon dispersion from given force constants (5 atoms): 2 s on 4 vCPUs (AMD EPYC).", "Together these used 7.4 vCPU-hours."]}}